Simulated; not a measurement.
{"formula": "RuRh", "space_group": "P-6m2", "property": "relaxed structure and formation energy", "method": {"name": "r²SCAN", "program": "dft", "known_error": "On alloys and other crystals with few anions or none in our tests, it missed measured formation enthalpies by 0.05 eV per atom and volumes by 1.5% on average. Its competing phases and elements may have used any of our builds. Put on one zero, their energies agreed within 0.13 meV per atom in nine of ten, but about one magnetic run in fifty ended in another state."}, "notes": ["A learned potential took the relaxation's first steps, and DFT finished it. No distortion of lower symmetry was looked for, except any that an order of spins or orbitals brings, so the crystal may be unstable against one.", "The hull is built from a list of measured and predicted phases of these elements, in the same method. Most of those were relaxed by a learned potential and then loosely by DFT, which in a few left the potential's cell as it was.", "In our tests the cohesive energies of 22 transition metals missed by 0.4 eV per atom on average, and a compound carries its elements' errors in proportion.", "The states at the Fermi level are averaged over about 0.1 eV.", "The formation energy is relative to hcp Ru and fcc Rh.", "The relaxed crystal is itself among the listed phases, one from the Materials Project."], "structure": {"cell": {"a": 2.702, "c": 4.3}, "sites": [["Ru", "1a", 0, 0, 0], ["Rh", "1d", "1/3", "2/3", 0.5]], "relaxed_in": "r²SCAN", "before_relaxation": {"source": "a calculated one from the Materials Project", "space_group": "P-6m2", "cell": {"a": 2.709, "c": 4.298}, "sites": [["Ru", "1a", 0, 0, 0], ["Rh", "1d", "1/3", "2/3", 0.5]]}}, "values": {"formation_energy_eV_per_atom": 0.031, "energy_above_hull_meV_per_atom": 40, "cohesive_energy_eV_per_atom": 5.84, "band_gap_eV": 0.0, "states_at_fermi_level_per_eV_per_atom": 1.05, "unenhanced_sommerfeld_coefficient_mJ_per_K2_per_mol_of_atoms": 2.46, "density_g_per_cm3": 12.46, "volume_Å3_per_atom": 13.6, "magnetic_order": "none", "dimensions_of_bonding": 3, "is_polar": false, "nearest_neighbours_Å": {"Ru–Rh": 2.66}, "neighbours": {"Ru": "6 Rh at 2.66 Å and 6 Ru at 2.70 Å [anticuboctahedron]", "Rh": "6 Ru at 2.66 Å and 6 Rh at 2.70 Å [anticuboctahedron]"}, "lowest_mixture_of_other_formulas": [{"formula": "Ru2Rh", "space_group": "Cmcm", "share_of_atoms": 0.7, "formation_energy_eV_per_atom": -0.008, "structure_is_from": "Alexandria"}, {"formula": "RuRh8", "space_group": "I4/mmm", "share_of_atoms": 0.3, "formation_energy_eV_per_atom": -0.002, "structure_is_from": "Alexandria"}], "energy_above_that_mixture_meV_per_atom": 38}, "notes_on_the_results": {"notes": ["The crystal lies 40 meV per atom above another structure of this formula, one from Alexandria in space group P-3m1. That structure has a formation energy of −0.008 eV per atom and 13.6 Å³ per atom, and is listed with 4 atoms in its primitive cell. On its own mesh of k-points, that structure's gap is zero in r²SCAN.", "No lower state came from starting with parallel or opposed spins."]}, "run_times": {"relaxation_and_ground_state": ["r²SCAN single point, 13 runs: from 3 s (2 atoms, 486 k-points, spin-polarised) to 22 s (4 atoms, 1,280 k-points, spin-polarised, light settings) on 4 vCPUs, summing to 2.5 min.", "r²SCAN single point (4 atoms, 1,500 k-points, spin-polarised, light settings): 12 s on 16 vCPUs (Intel Xeon).", "r²SCAN relaxation, 2 runs (2 atoms, 6 steps): 12 s (4,332 k-points) and 31 s (9,216 k-points) on 4 vCPUs (Intel Xeon).", "r²SCAN single point with band energies (2 atoms, 2,025 k-points, bands at 502 k-points): 7 s on 4 vCPUs (Intel Xeon 6975P-C).", "Together these used 16 vCPU-minutes."]}}